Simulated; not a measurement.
{"formula": "Sc2Ge2O7", "space_group": "C2/m", "property": "Raman spectrum", "method": {"name": "harmonic modes at Γ, from force constants, Born charges and Raman tensors by perturbation theory in r²SCAN, with Placzek's formula for a powder's areas at 532 nm and 300 K, off resonance", "program": "The DFT code, with our own scripts for the modes, their symmetries and their areas", "known_error": "In our tests on 40 insulators, half of 110 measured Raman lines were met within 1.4%, and nine in ten within 7%; the line of largest area was the one that is measured strongest in 8 of 10 crystals (whose spectra we took from memory), and no efficiency was set against a measured one."}, "notes": ["Strongest means of largest area. Widths aren't calculated, and a narrow line may stand taller.", "Wavevectors q are in the reciprocal axes of the conventional cell.", "The remaining notes are on the crystal's structure and ground state.", "The gap in r²SCAN is typically 20 to 30% too narrow, by our tests."], "caution": "Some of these results are doubtful; see the notes after them.", "structure": {"cell": {"a": 6.569, "b": 8.696, "c": 4.921, "beta": 102.68}, "sites": [["Sc", "4g", 0, 0.3093, 0], ["Ge", "4i", 0.2369, 0, 0.4039], ["O", "2c", 0, 0, 0.5], ["O", "4i", 0.4128, 0, 0.7296], ["O", "8j", 0.2382, 0.1669, 0.2046]], "relaxed_in": "r²SCAN", "starting_structure": "a calculated one from the Open Quantum Materials Database"}, "values": {"lines_allowed_by_symmetry": 15, "strongest_line_cm-1": 827, "strongest_line_percent_of_area": 14, "strongest_line_efficiency_1e-9_per_cm_per_sr": 54, "total_efficiency_1e-9_per_cm_per_sr": 380, "lines": [{"frequency_cm-1": 137, "symmetry": "Bg", "area_percent_of_strongest": 1, "kinetic_energy_and_motion": "O 55%, Ge 41%; turns Ge₂O₇ groups"}, {"frequency_cm-1": 203, "symmetry": "Bg", "area_percent_of_strongest": 39, "kinetic_energy_and_motion": "Sc 83%, O 15%"}, {"frequency_cm-1": 207, "symmetry": "Ag", "area_percent_of_strongest": 18, "kinetic_energy_and_motion": "Ge 53%, O 25%, Sc 22%; turns Ge₂O₇ groups"}, {"frequency_cm-1": 235, "symmetry": "Bg", "area_percent_of_strongest": 13, "kinetic_energy_and_motion": "Sc 52%, O 29%, Ge 19%"}, {"frequency_cm-1": 294, "symmetry": "Ag", "area_percent_of_strongest": 56, "kinetic_energy_and_motion": "O 59%, Ge 27%"}, {"frequency_cm-1": 321, "symmetry": "Ag", "area_percent_of_strongest": 58, "kinetic_energy_and_motion": "O 61%, Ge 38%; bends Ge₂O₇ groups"}, {"frequency_cm-1": 341, "symmetry": "Ag", "area_percent_of_strongest": 9, "kinetic_energy_and_motion": "O 59%, Sc 23%, Ge 18%; bends Ge₂O₇ groups"}, {"frequency_cm-1": 353, "symmetry": "Bg", "area_percent_of_strongest": 93, "kinetic_energy_and_motion": "O 80%; bends Ge₂O₇ groups"}, {"frequency_cm-1": 395, "symmetry": "Ag", "area_percent_of_strongest": 67, "kinetic_energy_and_motion": "Sc 37%, O 33%, Ge 31%; stretches Sc–O"}, {"frequency_cm-1": 420, "symmetry": "Bg", "area_percent_of_strongest": 66, "kinetic_energy_and_motion": "O 58%, Sc 33%; stretches Sc–O"}, {"frequency_cm-1": 450, "symmetry": "Bg", "area_percent_of_strongest": 38, "kinetic_energy_and_motion": "O 74%, Sc 17%; bends Ge₂O₇ groups"}, {"frequency_cm-1": 501, "symmetry": "Ag", "area_percent_of_strongest": 19, "kinetic_energy_and_motion": "O 77%, Ge 21%; bends Ge₂O₇ groups"}, {"frequency_cm-1": 779, "symmetry": "Ag", "area_percent_of_strongest": 31, "kinetic_energy_and_motion": "O 90%; stretches Ge–O antisymmetrically"}, {"frequency_cm-1": 783, "symmetry": "Bg", "area_percent_of_strongest": 85, "kinetic_energy_and_motion": "O 88%; stretches Ge–O antisymmetrically"}, {"frequency_cm-1": 827, "symmetry": "Ag", "area_percent_of_strongest": 100, "kinetic_energy_and_motion": "O 97%; stretches Ge–O symmetrically"}], "optical_modes_by_where_symmetry_allows_them": {"Raman": "8Ag + 7Bg", "infrared": "6Au + 9Bu"}, "mean_electronic_permittivity": 3.58}, "ground_state": {"method": "r²SCAN", "program": "dft", "energy_above_hull_meV_per_atom": 11, "magnetic_order": "none"}, "notes_on_the_results": {"notes": ["The line at 353 cm⁻¹ is 93% as strong as the strongest, so a small error could make them change places.", "The polar mode at 33 cm⁻¹ is so soft that a small error in the forces would move it far.", "Its harmonic spectrum, by frozen waves, has a mode of 44i cm⁻¹ at q = (1/2, 1/2, 1/2), so the crystal may distort at 0 K, and all of this is for the undistorted structure.", "The remaining notes are on the crystal's structure and ground state.", "The crystal lies 11 meV per atom above another structure of this formula, one from the Materials Project in space group Fd-3m."]}, "run_times": {"this_property": ["r²SCAN DFPT Γ-point phonons, permittivity and Born charges with their ground state (11 atoms, 80 k-points, 80-point k-mesh for the density and further k-points of its own for the field's response): 20 s on 16 vCPUs (AMD EPYC).", "r²SCAN DFPT Raman tensors and χ⁽²⁾ with their ground state (11 atoms, 36 k-points, 4×4×4 k-mesh for the density and further k-points of its own for the field's response): 17 s on 16 vCPUs (AMD EPYC).", "Together these used 9.9 vCPU-minutes."]}}